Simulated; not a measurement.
{"formula": "Ti6Si2B", "space_group": "P-62m", "property": "dilute substitutional solute", "of": {"solute": "Fe"}, "method": {"name": "r²SCAN supercell, relaxed in a fixed cell and corrected for its strain", "program": "dft", "known_error": "In pure non-magnetic metals, plain r²SCAN missed 22 measured heats of solution by 0.13 eV on average and up to 0.5, 32 changes of volume by 0.6 Å³ and up to 3.8, with transition metals' the worst, and 18 bindings with a vacancy by 0.07 eV and up to 0.2, and all three heats at saturation were 0.3 to 0.7 eV too high; no compound was checked."}, "notes": ["One atom of Fe took the place of one of Ti or B or Si in a supercell of 54 atoms that repeats every 9.5 Å, and the atoms were relaxed in the fixed cell. Each of four unlike sites was calculated.", "An element's sites are numbered in the order in which the structure lists them."], "values": {"replaces": "Ti", "site": ["Ti", "3f", 0.2386, 0, 0], "heat_of_solution_from_its_element_eV": 0.59, "chemical_potential_of_the_replaced_atom_for_that_heat_from_its_element_eV": -0.11, "heat_of_solution_at_saturation_eV": 0.94, "change_of_volume_Å3_per_solute_atom": -6.7, "solute_moment_μB": 2.5}, "structure": {"cell": {"a": 6.771, "c": 3.305}, "sites": [["Ti", "3f", 0.2386, 0, 0], ["Ti", "3g", 0.5998, 0, 0.5], ["Si", "2c", "1/3", "2/3", 0], ["B", "1b", 0, 0, 0.5]], "relaxed_in": "r²SCAN", "starting_structure": "a measured one from the Crystallography Open Database"}, "ground_state": {"method": "r²SCAN", "program": "dft", "energy_above_hull_meV_per_atom": 0, "magnetic_order": "none"}, "notes_on_the_results": {"notes": ["Its heat of solution on Ti1 is 0.59 eV, counted from ferromagnetic bcc Fe (space group Im-3m). That is for the growth of the host that favours the solute most, with a chemical potential, counted from the element at 0 K, of −0.11 eV for Ti, in equilibrium with solid TiB from the Materials Project and solid Ti₅Si₃ from the Materials Project. The heat would be 0.64 eV on B, 0.73 eV on Si and 1.34 eV on Ti2, in the growth that favours each. So those differences needn't be site preferences. The Fe prefers the site of Ti1 to that of B by 0.34 eV where the host is grown poorest in Ti, the site of B to that of Ti1 by 0.07 eV where it is poorest in B, and the site of Ti1 to that of Si by 0.03 eV where it is poorest in Si. At saturation the heat on Ti1 is 0.94 eV, with chemical potentials, counted from the elements at 0 K, of −0.35 eV for Fe and −0.11 eV for Ti, in equilibrium with solid TiB from the Materials Project, solid TiFe from the Materials Project and solid Ti₅Si₃ from the Materials Project. The higher the heat at saturation, the less dissolves. r²SCAN puts the magnetic metal Fe too low in energy beside many of its compounds, so a heat that is counted from it may be some tenths of an eV too high, above all where the solute loses its moment.", "With the Fe on Ti1, relaxing moves the nearest atoms: 2 B by 0.06 Å inwards; 2 Si by 0.04 Å inwards. The Fe ends 0.03 Å off the site, and as nearest neighbours has 2 B at 2.23 Å and 2 Si at 2.62 Å. By the cell's stress and the host's bulk modulus, each atom of Fe would shrink the crystal by 6.7 Å³, or 46% of a mean atom's volume. For the fixed cell's strain, 0.02 eV has been taken off its energy there. The Fe has a moment of 2.45 μB. A real solute's may fluctuate or be screened, which this calculation can't show, and its size and heat depend on it. The cell has a net moment of 1.16 μB, along the solute's. The host's largest moments, up to 0.19 μB, are on 4 Ti at 2.9 Å from the solute's site.", "On B the Fe would change the volume by +6.7 Å³, has next to no moment, and has 9 Ti at 2.33 to 2.77 Å. On Si it would change the volume by −0.5 Å³, ends 0.61 Å off the site, has a moment of 1.85 μB, and has 6 Ti at 2.46 to 2.63 Å and 1 Si at 2.58 Å. On Ti2 it would change the volume by −4.6 Å³, has a moment of 2.69 μB, and has 4 Si at 2.60 Å, 1 B at 2.88 Å and 6 Ti at 2.89 Å.", "No site between the atoms was calculated. Each cell was relaxed again after the Fe had been pushed 0.3 Å off its place, so that no symmetry could hold it. That gained no more than 0.02 eV. A lower form may still have been missed. Zero-point motion and the entropy of vibrations are left out."]}, "run_times": {"this_property": ["Choice of a supercell: 3 s on 16 vCPUs (AMD EPYC).", "r²SCAN single point, 11 runs: from 26 s (9 atoms, 1,050 k-points) to 5.8 min (54 atoms, 175 k-points, spin-polarised) on 16 vCPUs (AMD EPYC), summing to 23 min.", "r²SCAN relaxation in a fixed cell, 17 runs (54 atoms, 3×3×3 k-mesh): from 23 s (4 steps) to 6.2 min (spin-polarised, 8 steps) on 16 vCPUs (AMD EPYC), summing to 30 min.", "Together these used 14 vCPU-hours.", "Its runs, timed or not, include those on the perfect crystal, but not any shared ones behind its elements' energies and its competing phases."]}}